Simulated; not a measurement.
{"formula": "Fe4Ir", "space_group": "I4/m", "property": "surface energy and work function", "of": {"face": "(1 0 0)", "termination": "Fe, with Fe at 0.60 Å and Ir at 1.27 Å beneath it as cut"}, "method": {"name": "r²SCAN on a slab", "program": "dft", "known_error": "In our r²SCAN tests on four faces of Fe and Ni, work functions were 0.25 to 1.0 eV too low, and Fe's mean surface energy matched measurement; other magnets' are untested."}, "notes": ["The slab was started in the crystal's magnetic order, and no other was tried at the face.", "The surface stress is rough: in our test on one face of a metal, it went from 0.8 to 1.9 N/m with the mesh and the thickness.", "The moments are sizes, for each element's outermost atoms, however deep those lie. Each is within a sphere whose radius is about 0.4 of its atom's shortest bond, so a change in that bond at the face changes the value by that alone.", "The cut breaks 42.0 Fe–Fe (2.53 to 2.98 Å) and 31.5 Fe–Ir (2.56 to 2.90 Å) bonds per nm², for the two new faces together.", "The slab is bare and stoichiometric. A learned potential (PET-OMat) chose its cut and starting positions, from which r²SCAN relaxed it. A reconstruction may have been missed, and no other thickness was tried.", "The values leave out spin–orbit coupling.", "The remaining notes are on the crystal's structure and ground state.", "r²SCAN puts the magnetic metals Cr, Fe and Co too low in energy beside many of their compounds, so one that has been made can seem unstable, most of all where that element is among its competing phases.", "The magnetic orders were compared without spin–orbit coupling, which is strong on Ir, and can change which is lowest.", "r²SCAN can give a metal moments that are too large, or that the real one lacks, and can choose the wrong order."], "values": {"surface_energy_J_per_m2": 2.55, "work_function_eV": 4.23, "tensile_surface_stress_averaged_over_directions_N_per_m": 2.8, "outer_atoms_move_out_from_slab_middle_A": {"Fe": -0.15}, "moment_within_spheres_of_topmost_atoms_μB": {"Fe": 3.13, "Ir": 0.78}, "their_moment_within_spheres_in_the_crystal_μB": {"Fe": 2.94, "Ir": 0.78}}, "structure": {"cell": {"a": 6.541, "c": 2.91}, "sites": [["Fe", "8h", 0.1946, 0.3977, 0], ["Ir", "2a", 0, 0, 0]], "relaxed_in": "r²SCAN", "starting_structure": "a calculated one from the Alexandria database", "slab": {"atoms": 20, "thickness_A": 13.1, "surface_cell": {"a": 2.91, "b": 6.54, "gamma": 90.0}}}, "ground_state": {"method": "r²SCAN", "program": "dft", "energy_above_hull_meV_per_atom": 5, "magnetic_order": "ferromagnetic"}, "run_times": {"this_property": ["The learned potential PET-OMat, first guess at the structure, which DFT may not use (5 atoms): 7 s on 4 vCPUs (Intel Xeon).", "The learned potential PET-OMat, screening and relaxations of candidate slabs, 4 runs (at most 96 atoms): from 25 s (1 face) to 63 s (15 faces) on 16 vCPUs, summing to 2.5 min.", "r²SCAN relaxation in a fixed cell (20 atoms, 78 k-points, spin-polarised, cell with vacuum, 5 steps): 5 s on one H100 GPU.", "r²SCAN relaxation in a fixed cell, 2 runs (spin-polarised, cell with vacuum, 5 steps): 46 s (15 atoms, 104 k-points) and 82 s (20 atoms, 64 k-points) on 16 vCPUs (AMD EPYC).", "r²SCAN single point, 3 runs (spin-polarised): from 2.0 min (5 atoms, 3,420 k-points) to 3.8 min (5 atoms, 5,415 k-points) on 4 vCPUs (AMD EPYC), summing to 8.1 min.", "r²SCAN single point, 3 runs (spin-polarised): from 32 s (5 atoms, 3,600 k-points) to 84 s (20 atoms, 144 k-points, cell with vacuum) on 16 vCPUs (AMD EPYC), summing to 2.8 min.", "Together these used 2.5 vCPU-hours and 5 s of an H100.", "These runs were for 3 cuts of its faces together."]}}